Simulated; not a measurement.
{"fragment": "CH2CH2OH", "formula": "C2H5O", "face": "W(110)", "about": "Part of a network of reactions for the thermal atomic layer deposition of W on itself. The slab was cut from the crystal at rev-vdW-DF2's lattice (a = 3.172 Å), and is 6.7 Å thick, with its lowest 50% of atoms held. In rev-vdW-DF2's tests of this slab with Cl, CO and an adatom, a finer k-mesh than the energies' moved an energy of adsorption by up to 0.04 eV (2.1%), a wider cell (where the site was the same) by 0.010 eV (0.5%), and more held layers by 0.02 eV (0.8%), where the percentages are of those energies' mean size.", "method": "Plane-wave PAW DFT. rev-vdW-DF2 made the structures and vibrations, from starts that learned potentials proposed, and r²SCAN+rVV10, optB88-vdW and RPBE are single points on those structures. optB88-vdW is close kin to rev-vdW-DF2, so their agreement shows little, and RPBE has no dispersion, so it binds large fragments too weakly. A star marks what is adsorbed. Each fragment is alone in its cell on a clean face, where a film that grows is crowded and rough. Energies are electronic, with no zero-point energy unless they say so. The slab is W64, with its lowest 32 atoms held, in a cell of 1.14 nm² by 25 Å, with a dipole correction. Its k-mesh is 3×3 for structures and 3×3 for energies, which are extrapolated from a Gaussian smearing of 0.2 eV. Each energy had a search for lower electronic states. rev-vdW-DF2's also tested for a magnet, and the other methods have spin only where it found one. Free molecules and solids were relaxed in rev-vdW-DF2 too, in cells and meshes of their own, and each method has one cutoff for them and the slab. Atoms count as bonded within 1.22 times the sum of their covalent radii plus 0.1 Å, and hollows of different stacking aren't told apart. Wavenumbers are with the slab held still, so by the reduced mass the stretch of a bond to one of its atoms is too low, by up to about half where that atom is much the lighter.", "search": "The learned potential PET-MAD relaxed 112 starts, which were made by docking it at random sites. It then tried 64 changes to the lowest. Another learned potential relaxed 144 more starts. DFT relaxed 5 of the proposed structures.", "known_errors": ["Against 9 binding energies of H, O and small molecules on Ru, Rh and Ir, derived from measurements, the mean absolute error was 0.33 eV (29% of the mean size) in rev-vdW-DF2, 0.49 (43%) in r²SCAN+rVV10, 0.33 (29%) in optB88-vdW and 0.29 (25%) in RPBE. In rev-vdW-DF2, all of them were too strong. RPBE's error is mostly that of NH₃ and two alkanes, which it binds too weakly or not at all. In rev-vdW-DF2, 7 differences between them of over 0.2 eV (0.61 on average) were 25% off, and 100% had the right sign. So rev-vdW-DF2 missed our pass mark (0.2 eV and 25%, with differences under 50% off and 85% right in sign). Trends between faces are barely tested. No measured case had a halogen, a precursor or a large ligand, or was on Mo or a compound.", "A random 75 early fragments were searched again, about three times as hard and from another seed. In rev-vdW-DF2 that found a state over 0.1 eV lower (3% of a mean formation energy) in 6 of them, by at most 0.8 eV. The larger ones among them had had about 50 to 65 starts on PET-MAD, where later ones have 112."], "first_starts_that_became_something_else_on_PET-MAD": {"C2H4* + OH*": 5}, "formation_energy_eV": {"reaction": "2 CH4(g) + H2O(g) → CH2CH2OH* + 2.5 H2(g)", "rev-vdW-DF2": 0.83, "r²SCAN+rVV10": 0.82, "optB88-vdW": 0.84, "RPBE": 2.03, "range": "1.21 eV, 107% of their mean size (0.02 eV without RPBE)", "signs": "agree"}, "in_rev-vdW-DF2": {"bonded": "C to 2 W; H to 1 W; O to 1 W", "bonds_to_the_slab_Å": {"C1–W(s)": [2.29, 2.49], "H3–W(s)": [2.1], "O7–W(s)": [2.21]}, "own_bonds_Å": {"C1–H2": 1.1, "C1–H3": 1.15, "C1–C4": 1.52, "C4–H5": 1.1, "C4–H6": 1.1, "C4–O7": 1.47, "O7–H8": 0.98}, "bader_charge_e": -0.48, "bader_charges_e": {"C1": -0.39, "H2": 0.03, "H3": -0.06, "C4": 0.42, "H5": 0.03, "H6": 0.02, "O7": -1.11, "H8": 0.57}, "work_function_eV": {"clean": 5.02, "with_it": 4.18}, "d_band_centre_of_the_bonded_atoms_when_clean_eV": 0.0, "largest_move_of_a_slab_atom_Å": 0.09, "wavenumbers_cm-1": "96 128 134 235 292 325 394 460 589 842 932 980 1062 1169 1184 1244 1354 1374 1434 2474 2920 2928 2977 3574", "poses_and_their_eV_above_it_on_the_structures_mesh": [["C to 2 W; H to 1 W; O to 1 W", 0.0], ["C to 2 W; H to 1 W; O to 1 W", 0.02], ["C to 2 W; H to 1 W; O to 2 W", 0.08], ["C to 3 W; H to 1 W (×2); C to 1 W; O to 1 W", 0.23], ["C to 3 W; H to 1 W (×2); C to 1 W", 0.38]], "structure_Å": "C1 0.00 0.00 2.03; H2 -1.00 0.03 2.50; H3 0.25 -1.11 2.12; C4 0.95 0.75 2.94; H5 0.50 1.73 3.20; H6 1.20 0.20 3.86; O7 2.22 1.01 2.25; H8 2.68 1.78 2.65; W(s) -0.50 1.08 0.07; W(s) 0.46 -1.45 0.06; W(s) 2.31 1.13 0.05"}, "run_times": ["a search for a fragment's poses with the learned potential PET-MAD (72 atoms): 394 s on 16 vCPUs (Intel Xeon).", "relaxations with a learned potential, and not DFT (72 atoms): 17 s on one shared H100.", "rev-vdW-DF2 relaxation of a slab, 6 runs (64 to 72 atoms): 78 to 520 s each on 16 vCPUs (AMD EPYC, Intel Xeon).", "rev-vdW-DF2 single point on a slab, with a search for lower electronic states, 3 runs (64 to 72 atoms): 122 to 409 s each on 16 vCPUs (AMD EPYC, Intel Xeon).", "r²SCAN+rVV10 single point on a slab, with a search for lower electronic states, 2 runs (64 to 72 atoms): 151 to 374 s each on 16 vCPUs (AMD EPYC, Intel Xeon).", "optB88-vdW single point on a slab, with a search for lower electronic states, 2 runs (64 to 72 atoms): 45 to 75 s each on 16 vCPUs (AMD EPYC, Intel Xeon).", "RPBE single point on a slab, with a search for lower electronic states, 2 runs (64 to 72 atoms): 29 to 58 s each on 16 vCPUs (AMD EPYC).", "rev-vdW-DF2 force constants of an adsorbate by finite differences in the DFT code, 2 runs (72 atoms): 1,264 to 1,293 s each on 16 vCPUs (Intel Xeon)."]}